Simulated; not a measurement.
{"subject": "A step of wet etching: the Si–O bond of Si(OH)F₂–OSiH₃, attacked in water by H₃PO₄, with no further water molecules", "context": "The cluster is a free molecule that stands for one site of SiO₂, with no lattice to hold it. The etchant is met in hot phosphoric acid. Clusters and etchants are crossed systematically, so this needn't be a workable etch, and one step's rate isn't a film's etch rate.", "cluster_smiles": "O[Si:1](F)(F)[O:2][SiH3]", "etchant_smiles": "[OH:3]P(O)(O)=O", "numbered_atoms": "1 is the centre, 2 leaves it, and 3 or an atom like it attacks. Protons on N, O, S and halogens are free to move, so the names are of the starting forms.", "total_charge": 0, "method": {"search": "A learned potential (OrbMol-v2), with a correction for the solvent that we fitted to DFT, searched at random for the complexes, intermediates and saddles, with protons passing directly or by way of the other molecules. It kept only paths on which the named etchant breaks the named bond, though a water may bind the centre too, and which leave the cluster's other bonds whole. So an attack by another of the molecules, on another bond or on a capping group may be faster. Most of that search ran on a quicker network that we taught to copy the potential, which then refined the lowest. All structures are closed shells, so no path by way of radicals, or of the solid's own electrons and holes, was searched.", "structures_and_vibrations": "B3LYP-D4 in PySCF, in a C-PCM continuum of water with SMD's radii (but at least 2 Å for metals), then converged the lowest candidates, followed each saddle downhill to both its ends by relaxations in short steps, and gave the vibrations, by differences of its forces. Its basis is def2-SVP on H to F, and def2-TZVP on heavier atoms without the main groups' f functions, with diffuse functions on N, chalcogens and halogens. Every structure, vibration and energy here is from DFT or beyond. ", "energies": "Final energies are single points by PySCF, in the def2-TZVPD basis with density fitting, in SMD's continuum of water at 25 °C, with SMD18's radii for Br and I and at least 2 Å for each metal. Elements past Kr have def2's scalar-relativistic core potentials, and there is no other relativity, no spin–orbit coupling and no counterpoise correction. The second continuum is C-PCM, with 1.2 times the van der Waals radii (1.32 Å for H, and at least 2.4 Å for metals) and no surface tensions. The values in a vacuum are on the same structures. There most ions with two or more negative charges don't bind their last electrons, which only the basis holds in. CCSD(T) is a composite estimate of its basis limit in a vacuum, with ωB97M-V's solvation energy added: Hartree–Fock in quadruple zeta, MP2's correlation extrapolated from triple and quadruple zeta (both by PySCF), and Psi4's DLPNO-CCSD(T) less its local MP2 in triple zeta, with its normal cut-offs, but for a tight one on pairs and looser ones on triples. The bases are jun-cc-pV(n+d)Z for H, B to F and Al to Cl, cc-pwCVnZ for the d block, and aug-cc-pwCVnZ less its highest diffuse shell for the heavier p block, with core potentials from Cu on. The d block's outer cores and the heavier p block's d shells are correlated, and other cores are frozen. On 14 small reactions of ours, the local approximation was 0.014 eV (0.6% of their mean size) from canonical CCSD(T) on average, and at most 0.04 eV (3%), and bound every complex a little too weakly.", "charges_and_bond_orders": "Charges, Wiberg's bond orders (both in intrinsic atomic orbitals) and frontier levels are ωB97M-V's in SMD. Atoms are numbered by their lines in that point's own structure, and angles are in degrees.", "free_energies": "A free energy adds to each method's energy the zero-point and thermal terms of a rigid rotor and harmonic oscillator, with Grimme's free-rotor entropy for soft modes, at 1 mol/L. Each state is the lowest arrangement that was found for it, with no symmetry number or entropy of conformers, so values are for one bond. Changes of conformer and of hydrogen bonds, the moves of protons away from an intermediate's centre or within the reactants' and products' complexes, and a metal's uptake of water are all taken to be fast.", "barriers_and_rates": "The barrier is the largest rise in free energy along the path, from the separate reactants, their complex, or any intermediate that is reached before that rise's top. B3LYP-D4, with estimated thermal terms, judges which minima off the path are so reached. But where such a minimum seemed deep enough to raise the barrier, and its way in lay within about 30 kJ/mol of that top, ωB97M-V at 25 °C settles it for all methods. Every method's barrier is along the path that is lowest by ωB97M-V, which needn't be its own lowest. Rates are Eyring's, with no tunnelling or recrossing. The continuum is that of pure water at 25 °C at every temperature, which is a rough stand-in for a hot or concentrated bath, and its own entropy is counted in the energy. Bringing molecules together costs a gas's entropy here, so a barrier from the separate reactants probably grows too fast with temperature, by roughly 15 kJ/mol in 100 K, and these rates give no reliable activation energy."}, "known_errors": "These calculations missed their check against measurements, in every method. On 31 measured rates of molecules in water, ωB97M-V's barriers are 13 kJ/mol (17%) off on average, which is over a hundredfold in rate. It orders 49 of 53 clearly different pairs of molecules' rates rightly, but its differences are about as far off as the measured ones are large. Against 19 etch rates of Si, Ge and their compounds, each taken as one site's barrier, it's 27 kJ/mol (30%) off, and orders only 16 of 21 clear pairs rightly, so it doesn't predict selectivities. Its 22 activation energies are 30 kJ/mol (51%) too low on average. No molecule tested an oxidation, fluoride's attack on Si, or any bond of Si or Ge but Si–O, and nothing tested HfO₂, ZrO₂, a low-k film or any III–V compound but AlN. For Si–O bonds, ωB97M-V's barriers are 13 kJ/mol (19%) too high on average for four methylsiloxanes with H₃O⁺ and OH⁻, but 30 (30%) too low against six etch rates of silica. In our own tests, three new searches in place of the one, with an earlier and less thorough way of following them up, moved 102 barriers by 4 kJ/mol (6%) on average, 13 of them by over 10, and by at most 26. Converging and vibrating the structures again in a triple-zeta basis on every atom moved 21 smaller cases' barriers by 1.2 kJ/mol (1.4%) on average, and by at most 4. The forces leave out the grid's response. Adding it, on a finer grid, moved 34 structures' free energies by 0.3 kJ/mol on average (0.4% of a typical barrier), and by at most 3.", "separate_reactants": {"about": "The zero of every level is the cluster alone at 1 mol/L, and the etchant together with its waters at 1 mol/L, each in the continuum.", "cluster": {"centre": "Si2", "centre's_charge": 2.09, "centre's_neighbours": [{"atoms": "Si2–O5", "group": "O(Si), which leaves", "length_ang": 1.585, "bond_order": 0.78, "charge": -1.02, "hydrogen_bonds_accepted": 0}, {"atoms": "Si2–O1", "group": "OH", "length_ang": 1.609, "bond_order": 0.79, "charge": -0.91, "hydrogen_bonds_accepted": 0, "angle_from_the_leaving_atom": 111}, {"atoms": "Si2–F3", "group": "F", "length_ang": 1.598, "bond_order": 0.64, "charge": -0.58, "hydrogen_bonds_accepted": 0, "angle_from_the_leaving_atom": 110}, {"atoms": "Si2–F4", "group": "F", "length_ang": 1.598, "bond_order": 0.64, "charge": -0.58, "hydrogen_bonds_accepted": 0, "angle_from_the_leaving_atom": 110}], "highest_filled_eV": -11.554, "lowest_empty_eV": 0.622, "imaginary_modes_counted_as_real_per_cm": ["61i"]}, "etchant_with_its_waters": {"molecules": "H₃PO₄", "highest_filled_eV": -11.412}}, "mechanism": "associative: the centre takes a new group, and the bond breaks afterwards", "lowest_path_found": [{"point": "the reactants' complex", "molecules": "Si₂H₄O₂F₂ + H₃PO₄", "free_energy_at_25_C_kJ_per_mol": {"ωB97M-V": 14.6, "PBE0-D3(BJ)": 11.7, "r²SCAN-D4": 11.2, "LC-ωPBE-D3(BJ)": 13.6, "CCSD(T)": 16.9, "ωB97M-V in C-PCM": 17.0}, "energy_without_thermal_terms_by_ωB97M-V_kJ_per_mol": -39.7, "centre": "Si2", "centre's_charge": 2.06, "centre's_neighbours": [{"atoms": "Si2–O5", "group": "O(Si), which leaves", "length_ang": 1.594, "bond_order": 0.76, "charge": -1.02, "hydrogen_bonds_accepted": 0}, {"atoms": "Si2–O1", "group": "OH", "length_ang": 1.6, "bond_order": 0.83, "charge": -0.93, "hydrogen_bonds_accepted": 0, "angle_from_the_leaving_atom": 117}, {"atoms": "Si2–F3", "group": "F", "length_ang": 1.602, "bond_order": 0.63, "charge": -0.58, "hydrogen_bonds_accepted": 0, "angle_from_the_leaving_atom": 109}, {"atoms": "Si2–F4", "group": "F", "length_ang": 1.599, "bond_order": 0.63, "charge": -0.58, "hydrogen_bonds_accepted": 0, "angle_from_the_leaving_atom": 108}]}, {"point": "saddle 1", "what": "Between the two ends of its descents, Si2–O11 forms.", "unstable_mode_per_cm": "135i", "that_mode_mostly_changes": ["Si2–O11"], "free_energy_at_25_C_kJ_per_mol": {"ωB97M-V": 28.2, "PBE0-D3(BJ)": 30.3, "r²SCAN-D4": 27.7, "LC-ωPBE-D3(BJ)": 29.7, "CCSD(T)": 35.2, "ωB97M-V in C-PCM": 27.0}, "energy_without_thermal_terms_by_ωB97M-V_kJ_per_mol": -29.8, "centre": "Si2", "centre's_charge": 2.02, "centre's_neighbours": [{"atoms": "Si2–O5", "group": "O(Si), which leaves", "length_ang": 1.612, "bond_order": 0.75, "charge": -1.02, "hydrogen_bonds_accepted": 0}, {"atoms": "Si2–O1", "group": "OH", "length_ang": 1.647, "bond_order": 0.72, "charge": -0.87, "hydrogen_bonds_accepted": 1, "angle_from_the_leaving_atom": 121}, {"atoms": "Si2–F3", "group": "F", "length_ang": 1.638, "bond_order": 0.58, "charge": -0.61, "hydrogen_bonds_accepted": 0, "angle_from_the_leaving_atom": 99}, {"atoms": "Si2–F4", "group": "F", "length_ang": 1.606, "bond_order": 0.63, "charge": -0.58, "hydrogen_bonds_accepted": 0, "angle_from_the_leaving_atom": 117}, {"atoms": "Si2–O11", "group": "O(P)", "length_ang": 2.214, "bond_order": 0.23, "charge": -0.98, "hydrogen_bonds_accepted": 0, "angle_from_the_leaving_atom": 83}]}, {"point": "intermediate 1", "what": "an adduct", "molecules": "Si₂H₇PO₆F₂", "free_energy_at_25_C_kJ_per_mol": {"ωB97M-V": 23.9, "PBE0-D3(BJ)": 24.3, "r²SCAN-D4": 22.3, "LC-ωPBE-D3(BJ)": 22.3, "CCSD(T)": 31.5, "ωB97M-V in C-PCM": 23.0}, "energy_without_thermal_terms_by_ωB97M-V_kJ_per_mol": -34.1, "centre": "Si2", "centre's_charge": 1.99, "centre's_neighbours": [{"atoms": "Si2–O5", "group": "O(Si), which leaves", "length_ang": 1.632, "bond_order": 0.71, "charge": -1.02, "hydrogen_bonds_accepted": 0}, {"atoms": "Si2–O1", "group": "OH", "length_ang": 1.668, "bond_order": 0.69, "charge": -0.87, "hydrogen_bonds_accepted": 1, "angle_from_the_leaving_atom": 122}, {"atoms": "Si2–F3", "group": "F", "length_ang": 1.669, "bond_order": 0.54, "charge": -0.63, "hydrogen_bonds_accepted": 0, "angle_from_the_leaving_atom": 95}, {"atoms": "Si2–F4", "group": "F", "length_ang": 1.623, "bond_order": 0.61, "charge": -0.59, "hydrogen_bonds_accepted": 0, "angle_from_the_leaving_atom": 118}, {"atoms": "Si2–O11", "group": "O(P)", "length_ang": 1.921, "bond_order": 0.38, "charge": -0.96, "hydrogen_bonds_accepted": 0, "angle_from_the_leaving_atom": 88}]}, {"point": "saddle 2", "what": "Between the two ends of its descents, H18 moves from O10 to O5.", "unstable_mode_per_cm": "567i", "that_mode_mostly_changes": ["O5–H18", "O10–H18"], "free_energy_at_25_C_kJ_per_mol": {"ωB97M-V": 54.4, "PBE0-D3(BJ)": 50.6, "r²SCAN-D4": 46.5, "LC-ωPBE-D3(BJ)": 49.8, "CCSD(T)": 62.8, "ωB97M-V in C-PCM": 52.7}, "energy_without_thermal_terms_by_ωB97M-V_kJ_per_mol": 2.4, "centre": "Si2", "centre's_charge": 1.99, "centre's_neighbours": [{"atoms": "Si2–O5", "group": "O(Si), which leaves", "length_ang": 1.803, "bond_order": 0.48, "charge": -0.94, "hydrogen_bonds_accepted": 1}, {"atoms": "Si2–O1", "group": "OH", "length_ang": 1.652, "bond_order": 0.74, "charge": -0.9, "hydrogen_bonds_accepted": 0, "angle_from_the_leaving_atom": 88}, {"atoms": "Si2–F3", "group": "F", "length_ang": 1.629, "bond_order": 0.6, "charge": -0.59, "hydrogen_bonds_accepted": 0, "angle_from_the_leaving_atom": 90}, {"atoms": "Si2–F4", "group": "F", "length_ang": 1.678, "bond_order": 0.54, "charge": -0.63, "hydrogen_bonds_accepted": 0, "angle_from_the_leaving_atom": 177}, {"atoms": "Si2–O11", "group": "O(P)", "length_ang": 1.717, "bond_order": 0.57, "charge": -0.95, "hydrogen_bonds_accepted": 0, "angle_from_the_leaving_atom": 89}], "other_changing_bonds": [{"atoms": "O5–H18", "length_ang": 1.273, "bond_order": 0.34}, {"atoms": "O10–H18", "length_ang": 1.151, "bond_order": 0.47}]}, {"point": "intermediate 2", "what": "an adduct", "molecules": "Si₂H₇PO₆F₂", "free_energy_at_25_C_kJ_per_mol": {"ωB97M-V": 50.1, "PBE0-D3(BJ)": 49.8, "r²SCAN-D4": 48.3, "LC-ωPBE-D3(BJ)": 47.9, "CCSD(T)": 56.1, "ωB97M-V in C-PCM": 48.3}, "energy_without_thermal_terms_by_ωB97M-V_kJ_per_mol": -8.5, "centre": "Si2", "centre's_charge": 2.0, "centre's_neighbours": [{"atoms": "Si2–O5", "group": "OH(Si), which leaves", "length_ang": 1.921, "bond_order": 0.38, "charge": -0.84, "hydrogen_bonds_accepted": 0}, {"atoms": "Si2–O1", "group": "OH", "length_ang": 1.641, "bond_order": 0.75, "charge": -0.89, "hydrogen_bonds_accepted": 0, "angle_from_the_leaving_atom": 84}, {"atoms": "Si2–F3", "group": "F", "length_ang": 1.618, "bond_order": 0.61, "charge": -0.59, "hydrogen_bonds_accepted": 0, "angle_from_the_leaving_atom": 87}, {"atoms": "Si2–F4", "group": "F", "length_ang": 1.658, "bond_order": 0.56, "charge": -0.62, "hydrogen_bonds_accepted": 0, "angle_from_the_leaving_atom": 179}, {"atoms": "Si2–O11", "group": "O(P)", "length_ang": 1.676, "bond_order": 0.62, "charge": -0.97, "hydrogen_bonds_accepted": 0, "angle_from_the_leaving_atom": 88}]}, {"point": "saddle 3", "what": "Between the two ends of its descents, Si2–O5 breaks.", "unstable_mode_per_cm": "98i", "that_mode_mostly_changes": ["Si2–O5"], "free_energy_at_25_C_kJ_per_mol": {"ωB97M-V": 53.5, "PBE0-D3(BJ)": 53.9, "r²SCAN-D4": 51.4, "LC-ωPBE-D3(BJ)": 53.8, "CCSD(T)": 59.1, "ωB97M-V in C-PCM": 53.1}, "energy_without_thermal_terms_by_ωB97M-V_kJ_per_mol": -6.4, "centre": "Si2", "centre's_charge": 2.02, "centre's_neighbours": [{"atoms": "Si2–O5", "group": "OH(Si), which leaves", "length_ang": 2.176, "bond_order": 0.25, "charge": -0.86, "hydrogen_bonds_accepted": 0}, {"atoms": "Si2–O1", "group": "OH", "length_ang": 1.621, "bond_order": 0.79, "charge": -0.9, "hydrogen_bonds_accepted": 0, "angle_from_the_leaving_atom": 85}, {"atoms": "Si2–F3", "group": "F", "length_ang": 1.607, "bond_order": 0.62, "charge": -0.57, "hydrogen_bonds_accepted": 0, "angle_from_the_leaving_atom": 81}, {"atoms": "Si2–F4", "group": "F", "length_ang": 1.627, "bond_order": 0.59, "charge": -0.61, "hydrogen_bonds_accepted": 0, "angle_from_the_leaving_atom": 177}, {"atoms": "Si2–O9", "group": "O(P)", "length_ang": 1.652, "bond_order": 0.65, "charge": -0.97, "hydrogen_bonds_accepted": 0, "angle_from_the_leaving_atom": 85}]}, {"point": "the products' complex", "molecules": "SiH₃PO₅F₂ + SiH₄O", "free_energy_at_25_C_kJ_per_mol": {"ωB97M-V": 37.6, "PBE0-D3(BJ)": 31.7, "r²SCAN-D4": 33.0, "LC-ωPBE-D3(BJ)": 36.6, "CCSD(T)": 38.3, "ωB97M-V in C-PCM": 43.4}, "energy_without_thermal_terms_by_ωB97M-V_kJ_per_mol": -16.7, "centre": "Si2", "centre's_charge": 2.1, "centre's_neighbours": [{"atoms": "Si2–O5", "group": "OH(Si), which leaves", "length_ang": 3.797, "bond_order": 0, "charge": -0.84, "hydrogen_bonds_accepted": 2}, {"atoms": "Si2–O1", "group": "OH", "length_ang": 1.593, "bond_order": 0.84, "charge": -0.91, "hydrogen_bonds_accepted": 0}, {"atoms": "Si2–F3", "group": "F", "length_ang": 1.59, "bond_order": 0.65, "charge": -0.57, "hydrogen_bonds_accepted": 0}, {"atoms": "Si2–F4", "group": "F", "length_ang": 1.589, "bond_order": 0.65, "charge": -0.57, "hydrogen_bonds_accepted": 0}, {"atoms": "Si2–O9", "group": "O(P)", "length_ang": 1.626, "bond_order": 0.69, "charge": -0.98, "hydrogen_bonds_accepted": 0}]}], "barrier": {"at_25_C_kJ_per_mol": {"ωB97M-V": 54.4, "PBE0-D3(BJ)": 53.9, "r²SCAN-D4": 51.4, "LC-ωPBE-D3(BJ)": 53.8, "CCSD(T)": 62.8, "ωB97M-V in C-PCM": 53.1}, "range_over_the_methods_kJ_per_mol": 11.4, "that_range_as_percent_of_ωB97M-V's_barrier": 21, "by_ωB97M-V_it_runs": "from the separate reactants to saddle 2", "its_parts_by_ωB97M-V_kJ_per_mol": {"energy_in_a_vacuum": -14.4, "the_continuum": 16.8, "zero_point_energy": -0.9, "thermal_enthalpy": -2.2, "minus_T_times_entropy": 55.0}, "the_same_rise_by_the_structures'_B3LYP-D4_kJ_per_mol": 55.8}, "rates": [{"celsius": 25, "barrier_by_ωB97M-V_kJ_per_mol": 54.4, "log10_of_the_rate_per_second_with_1_mol_per_L_of_etchant": {"ωB97M-V": 3.3, "PBE0-D3(BJ)": 3.3, "r²SCAN-D4": 3.8, "LC-ωPBE-D3(BJ)": 3.4, "CCSD(T)": 1.8, "ωB97M-V in C-PCM": 3.5}, "log10_of_the_dilute_rate_constant_from_the_separate_reactants_by_ωB97M-V_L_per_mol_s": 3.3}, {"celsius": 80, "barrier_by_ωB97M-V_kJ_per_mol": 64.6, "log10_of_the_rate_per_second_with_1_mol_per_L_of_etchant": {"ωB97M-V": 3.3, "PBE0-D3(BJ)": 3.4, "r²SCAN-D4": 3.8, "LC-ωPBE-D3(BJ)": 3.4, "CCSD(T)": 2.1, "ωB97M-V in C-PCM": 3.5}}, {"celsius": 160, "barrier_by_ωB97M-V_kJ_per_mol": 79.4, "log10_of_the_rate_per_second_with_1_mol_per_L_of_etchant": {"ωB97M-V": 3.4, "PBE0-D3(BJ)": 3.5, "r²SCAN-D4": 3.8, "LC-ωPBE-D3(BJ)": 3.5, "CCSD(T)": 2.4, "ωB97M-V in C-PCM": 3.6}}], "net_reaction": {"about": "That bond's reaction with the neutral reagent, between separate molecules in the continuum with no explicit water, each at 1 mol/L but for water, which is pure. Against eight measured equilibria, ωB97M-V's net reactions are 28 kJ/mol (109%) too favourable for the four in which HF replaces a borate's OH, and 6 (47%) off on average for the rest.", "smiles": "O=P(O)(O)O + O[Si](F)(F)O[SiH3] >> O=P(O)(O)O[Si](O)(F)F + O[SiH3]", "free_energy_at_25_C_kJ_per_mol": {"ωB97M-V": 23.0, "PBE0-D3(BJ)": 22.6, "r²SCAN-D4": 22.3, "LC-ωPBE-D3(BJ)": 23.1, "CCSD(T)": 23.3, "ωB97M-V in C-PCM": 24.6}, "energy_without_thermal_terms_by_ωB97M-V_kJ_per_mol": 20.0}, "starts_in_the_search": 12725, "series": ["Si–OSiH₃, with OH or F on the centre, in which what changes is the number of F groups on the centre", "Si(OH)F₂–OSiH₃ with each etchant"], "structures_ang": {"the separate cluster": ["O -1.799 0.250 1.042", "Si -0.204 0.268 1.256", "F 0.288 1.692 1.790", "F 0.234 -0.749 2.408", "O 0.548 -0.094 -0.092", "Si 0.784 -0.392 -1.704", "H -2.414 0.453 1.764", "H -0.520 -0.711 -2.328", "H 1.712 -1.537 -1.819", "H 1.371 0.819 -2.318"], "the reactants' complex": ["O 1.171 1.934 0.983", "Si -0.303 2.335 0.508", "F -1.400 1.973 1.617", "F -0.340 3.932 0.448", "O -0.775 1.770 -0.906", "Si -1.190 0.637 -2.035", "O 0.998 -2.648 -0.505", "P 0.948 -1.636 0.697", "O 1.970 -0.567 0.693", "O -0.471 -0.942 0.727", "O 1.029 -2.680 1.870", "H 1.507 0.999 0.883", "H -2.381 -0.108 -1.575", "H -1.495 1.365 -3.287", "H -0.053 -0.286 -2.250", "H 0.993 -2.243 -1.392", "H 1.039 -2.304 2.768", "H -1.247 -1.531 0.755"], "saddle 1": ["O 1.193 1.598 0.605", "Si 1.111 1.105 -0.965", "F 2.431 1.897 -1.527", "F 0.038 1.849 -1.899", "O 1.516 -0.398 -1.383", "Si 0.995 -1.970 -1.308", "O -0.748 0.839 2.169", "P -1.504 0.068 1.034", "O -1.833 -1.379 1.544", "O -2.974 0.611 0.954", "O -0.737 0.124 -0.243", "H 1.936 2.178 0.840", "H 0.768 -2.381 0.096", "H 2.088 -2.783 -1.888", "H -0.235 -2.153 -2.108", "H 0.090 1.242 1.789", "H -1.068 -1.977 1.638", "H -3.067 1.533 0.652"], "intermediate 1": ["O 1.185 1.574 0.683", "Si 0.955 1.037 -0.879", "F 2.276 1.872 -1.464", "F -0.069 1.844 -1.846", "O 1.484 -0.422 -1.387", "Si 1.017 -2.007 -1.343", "O -0.757 0.887 2.193", "P -1.462 0.112 1.041", "O -1.803 -1.341 1.496", "O -2.915 0.648 0.847", "O -0.616 0.162 -0.201", "H 1.941 2.164 0.829", "H 0.797 -2.454 0.053", "H 2.123 -2.788 -1.943", "H -0.220 -2.212 -2.133", "H 0.107 1.281 1.838", "H -1.044 -1.934 1.653", "H -2.999 1.577 0.564"], "saddle 2": ["O -0.463 -2.320 0.279", "Si -0.151 -0.881 1.028", "F -1.198 -0.243 2.101", "F 0.725 -1.603 2.263", "O -1.031 -0.055 -0.312", "Si -2.439 -0.553 -1.072", "O 2.235 2.422 0.672", "P 1.627 1.281 -0.199", "O 2.782 0.871 -1.155", "O 0.432 1.703 -1.033", "O 1.218 0.104 0.709", "H -0.150 -3.106 0.751", "H -2.136 -1.505 -2.163", "H -3.336 -1.175 -0.074", "H -3.055 0.671 -1.634", "H 1.682 2.783 1.391", "H 3.651 0.672 -0.757", "H -0.391 0.934 -0.793"], "intermediate 2": ["O -0.885 -0.029 2.139", "Si -0.704 0.893 0.794", "F 0.156 2.262 0.833", "F -2.158 1.678 0.936", "O 0.971 -0.035 0.647", "Si 1.822 -0.867 1.870", "O 1.053 -0.372 -1.892", "P -0.408 -0.169 -2.062", "O -1.119 -1.513 -2.437", "O -0.835 0.806 -3.219", "O -1.072 0.373 -0.757", "H -1.674 0.141 2.677", "H 3.147 -1.129 1.269", "H 1.924 0.031 3.033", "H 1.139 -2.134 2.195", "H 1.254 -0.184 -0.316", "H -2.084 -1.481 -2.575", "H -0.530 1.728 -3.137"], "saddle 3": ["O 2.191 -0.131 1.205", "Si 0.609 -0.405 1.426", "F -0.281 0.582 2.330", "F 0.758 -1.581 2.541", "O 0.340 1.224 0.009", "Si -0.153 2.802 0.338", "O 0.276 -2.759 -1.659", "P -0.560 -1.517 -1.178", "O -0.254 -1.298 0.337", "O -2.074 -1.936 -1.104", "O -0.236 -0.344 -2.019", "H 2.438 0.561 0.572", "H -1.583 2.826 0.718", "H 0.697 3.283 1.444", "H 0.064 3.592 -0.894", "H 0.098 -3.604 -1.207", "H 0.166 0.853 -0.902", "H -2.495 -2.149 -1.957"], "the products' complex": ["O 1.789 -1.001 0.355", "Si 1.528 -0.625 1.881", "F 1.069 -1.908 2.701", "F 2.860 -0.141 2.598", "O 0.463 0.248 -1.658", "Si -0.552 -0.699 -2.630", "O -1.572 2.056 2.516", "P -0.926 1.157 1.553", "O 0.432 0.556 2.101", "O -0.592 1.890 0.211", "O -1.692 -0.182 1.199", "H -2.579 -0.073 0.811", "H -1.251 -1.582 -1.678", "H 0.277 -1.467 -3.585", "H -1.500 0.179 -3.351", "H 1.338 -0.537 -0.398", "H 1.122 0.804 -2.109", "H -0.212 1.323 -0.518"]}, "run_times": ["search by a learned potential (OrbMol-v2) plus a model of solvation, 2 runs (12 to 18 atoms): 117 to 1,178 s each on 16 vCPUs (AMD EPYC).", "convergence of saddles, with the descents to their ends, by B3LYP-D4 in C-PCM water, in PySCF, 3 runs (18 atoms): 442 to 543 s each on 8 vCPUs (AMD EPYC, Intel Xeon).", "relaxation of the lowest candidates by B3LYP-D4 in C-PCM water, in PySCF, 4 runs (18 atoms): 335 to 533 s each on 8 vCPUs (AMD EPYC, Intel Xeon).", "vibrations by B3LYP-D4 in C-PCM water, in PySCF, 8 runs (12 to 18 atoms): 139 to 746 s each on 16 vCPUs (AMD EPYC, Intel Xeon).", "search by a learned potential (OrbMol-v2) plus a model of solvation, 3 runs (6 to 10 atoms): 18 to 237 s each on 4 vCPUs (AMD EPYC, Intel Xeon).", "relaxation of the lowest candidates by B3LYP-D4 in C-PCM water, in PySCF, 4 runs (6 to 12 atoms): 17 to 294 s each on 4 vCPUs (AMD EPYC).", "vibrations by B3LYP-D4 in C-PCM water, in PySCF, 3 runs (6 to 10 atoms): 21 to 150 s each on 4 vCPUs (AMD EPYC, Intel Xeon).", "def2-TZVPD single points in PySCF, in four functionals in SMD water, and in ωB97M-V also in C-PCM and a vacuum, 11 runs (6 to 18 atoms): 39 to 461 s each on 4 vCPUs (AMD EPYC, Intel Xeon)."]}